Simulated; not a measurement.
{"formula": "La4O4ICl3", "space_group": "P4mm", "property": "Bader charges", "method": {"name": "r²SCAN+rVV10, with Bader's analysis of the density", "program": "our DFT code", "known_error": "In our tests on over 100 crystals, our DFT code's and VASP's mean charges of an element differed by 0.01 e in the median, and by about 0.3 e at most, in perchlorates, where our DFT code's match a calculation with all the electrons."}, "notes": ["Sites are numbered by element in the order of the structure's list, and are given only where an element's atoms differ by 0.05 e or more.", "A Bader charge is not an oxidation state: in a salt it's usually smaller, and in an alloy it also counts how the atoms share the space.", "Our own script averages the atoms' charges, and gives any maximum of the density on a bond between two like atoms of a non-metal or metalloid to those atoms.", "The values leave out spin–orbit coupling.", "The remaining notes are on the crystal's structure and ground state.", "The gap in r²SCAN+rVV10 is typically 20 to 30% too narrow, by our tests.", "With spin–orbit coupling a gap in r²SCAN+rVV10 is usually too narrow, so it needn't be nearer the real one than the gap without."], "caution": "The crystal's structure or ground state is in some doubt; see the notes after the results.", "structure": {"cell": {"a": 4.109, "c": 14.913}, "sites": [["La", "1a", 0, 0, 0], ["La", "1a", 0, 0, 0.4616], ["La", "1b", 0.5, 0.5, 0.162], ["La", "1b", 0.5, 0.5, 0.6236], ["O", "2c", 0.5, 0, 0.0826], ["O", "2c", 0.5, 0, 0.5443], ["I", "1a", 0, 0, 0.7499], ["Cl", "1a", 0, 0, 0.2542], ["Cl", "1b", 0.5, 0.5, 0.3753], ["Cl", "1b", 0.5, 0.5, 0.9127]], "relaxed_in": "r²SCAN+rVV10", "starting_structure": "a calculated one, made by putting other elements into a structure from the Materials Project or the Crystallography Open Database and relaxing it with the learned potential PET-OMat"}, "values": {"mean_charges_e": {"La": 2.11, "O": -1.34, "I": -0.69, "Cl": -0.79}, "charges_of_unlike_sites_e": {"La1": 2.12, "La2": 2.13, "La3": 2.12, "La4": 2.05}, "mean_basin_volumes_Å3": {"La": 19.3, "O": 12.9, "I": 41.5, "Cl": 27.3}}, "ground_state": {"method": "r²SCAN+rVV10", "program": "our DFT code", "energy_above_hull_meV_per_atom": 12, "magnetic_order": "none"}, "notes_on_the_results": {"notes": ["The remaining notes are on the crystal's structure and ground state.", "The crystal's strongest bonds, judged by their lengths, formed layers before its relaxation, and now form a three-dimensional network."]}, "run_times": {"this_property": ["Our DFT code, r²SCAN+rVV10 single point with Bader charges (12 atoms, 243 k-points): 57 s on 4 vCPUs (Intel Xeon)."]}}